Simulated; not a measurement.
{"step": "AlH(N(CH3)2)2* → Al(N(CH3)2)2* + H*", "face": "NiAl(110)", "about": "Part of a network of reactions for the thermal atomic layer deposition of NiAl on itself. The slab was cut from the crystal at rev-vdW-DF2's lattice (a = 2.881 Å), and is 6.2 Å thick, with its lowest 50% of atoms held and Al and Ni outermost. In rev-vdW-DF2 it had the lowest surface energy of 8 endings of 5 low-index faces that aren't polar, each in its smallest cell, at chemical potentials midway between those of the film's equilibria with its two neighbouring solids. In rev-vdW-DF2's tests of this slab with Cl, CO and an adatom, a finer k-mesh than the energies' moved an energy of adsorption by up to 0.02 eV (1.2%), a wider cell (where the site was the same) by 0.01 eV (1.1%), and more held layers by 0.04 eV (2.9%), where the percentages are of those energies' mean size.", "method": "Plane-wave PAW DFT in our DFT code. rev-vdW-DF2 made the structures and vibrations, from starts that learned potentials proposed, and r²SCAN+rVV10, optB88-vdW and RPBE are single points on those structures. optB88-vdW is close kin to rev-vdW-DF2, so their agreement shows little, and RPBE has no dispersion, so it binds large fragments too weakly. A star marks what is adsorbed. Each fragment is alone in its cell on a clean face, where a film that grows is crowded and rough. Energies are electronic, with no zero-point energy unless they say so. The slab is Al32Ni32, with its lowest 32 atoms held, in a cell of 0.94 nm² by 25 Å, with a dipole correction. Its k-mesh is 2×2 shifted for structures and 3×3 for energies, which are extrapolated from a Gaussian smearing of 0.2 eV. Each energy had a search for lower electronic states. rev-vdW-DF2's also tested for a magnet, and the other methods have spin only where it found one. Wavenumbers are with the slab held still, so by the reduced mass the stretch of a bond to one of its atoms is too low, by up to about half where that atom is much the lighter. Reactants and products are each at their lowest found, and apart, from runs that aren't among those timed here. Free molecules and solids were relaxed in rev-vdW-DF2 too, in cells and meshes of their own, and each method has one cutoff for them and the slab. Atoms count as bonded within 1.22 times the sum of their covalent radii plus 0.1 Å, and hollows of different stacking aren't told apart.", "search": "The learned potential PET-MAD began 18 scans and 40 guesses with the bonds half made, and refined the lowest, which it also tried at 24 other places. Another learned potential climbed from 32 copies of the lowest tops. DFT tried 3 of the lowest paths, and a lower one may exist. Moves between sites and conformers are taken to be faster than the step. One calculator jumped between all these structures, which is the likely cause of any warning on its trajectory's energy.", "known_errors": ["Against 15 barriers of small molecules on Ru, Rh, Ir and NiAl, derived from measurements (three are those of functionals that match molecular beams, one of them RPBE), the mean absolute error was 0.41 eV (46% of the mean size) in rev-vdW-DF2, 0.50 (55%) in r²SCAN+rVV10, 0.35 (39%) in optB88-vdW and 0.16 (18%) in RPBE. On average rev-vdW-DF2 put the 7 from the gas 0.56 eV (77%) too low, the 5 splittings on the surface 0.29 eV (31%) too low and the 3 recombinations 0.28 eV (22%) too high. In rev-vdW-DF2, 29 differences between them of over 0.2 eV (0.87 on average) were 58% off, and 86% had the right sign. So rev-vdW-DF2 missed our pass mark (0.2 eV and 25%, with differences under 50% off and 85% right in sign). RPBE met it. Trends between faces are barely tested. No measured case had a halogen, a precursor or a large ligand, or was on Mo or a silicide.", "In all 26 whole reactions that were checked against tabulated enthalpies (of metal halides, carbonyls and RuO₄), all four methods put the way from the gaseous precursor to the film too far uphill, by a mean 1.6 to 1.9 eV a molecule (47% to 57% of the mean size). Their spread doesn't show this error, and how it's shared among the steps is unknown.", "A random 162 steps were searched again on PET-MAD alone, about three times as hard and from another seed. In rev-vdW-DF2 its top was over 0.1 eV lower (about 14% of a typical barrier) in 24, and that much higher in 11. Only 10 of the lower ones were converged saddles that lead to the products, and those were at most 0.5 eV lower.", "As a test of the program alone, VASP made r²SCAN+rVV10 single points on the same structures for 1099 steps of smaller fragments without spin. Its barriers differed from our DFT code's by a mean 0.004 eV (0.6% of their mean size), and by at most 0.03."], "outcome": "The top is a saddle that was converged on DFT's forces, with a negative curvature along its mode. DFT relaxations from its two sides gave the structures before and after it. Those could stop at 0.05 eV/Å, so either may be a shelf and no true minimum.", "top_above_the_reactants_eV": {"rev-vdW-DF2": 0.2, "r²SCAN+rVV10": 0.2, "optB88-vdW": 0.23, "RPBE": 0.16, "range": "0.07 eV, 35% of their mean size (0.03 eV without RPBE)"}, "top_above_the_free_molecule_eV": {"rev-vdW-DF2": -2.47, "r²SCAN+rVV10": -2.86, "optB88-vdW": -2.42, "RPBE": -1.01, "range": "1.85 eV, 84% of their mean size (0.44 eV without RPBE)", "signs": "agree"}, "reaction_energy_eV": {"rev-vdW-DF2": 0.02, "r²SCAN+rVV10": 0.0, "optB88-vdW": 0.05, "RPBE": -0.06, "range": "0.11 eV, of values near zero (0.05 eV without RPBE)", "signs": "differ, but only by RPBE's"}, "rates": {"about": "By transition-state theory, at kT/h over the highest in free energy of the top and the two sides, with no tunnelling, diffusion or count of equivalent paths. Where two fragments meet, a constant is per site, and is to be multiplied by both coverages. The adsorbate's atoms vibrate harmonically on a rigid slab, with imaginary modes and those under 50 cm⁻¹ raised to that, which understates the entropy of what is loosely bound.", "°C": [200, 300, 400], "forward": {"rev-vdW-DF2_zero_point_change_to_the_top_eV": -0.1, "rev-vdW-DF2_prefactor_over_the_top_at_300_°C_per_s": "9.0e+13", "log10_rate_constant_per_s": {"rev-vdW-DF2": [12.7, 13.1, 13.1], "r²SCAN+rVV10": [12.8, 13.1, 13.1], "optB88-vdW": [12.4, 12.8, 13.1], "RPBE": [13.0, 13.1, 13.1], "range": [0.6, 0.3, 0.0], "range_without_RPBE": [0.4, 0.3, 0.0]}}, "backward": {"rev-vdW-DF2_zero_point_change_to_the_top_eV": -0.05, "rev-vdW-DF2_prefactor_over_the_top_at_300_°C_per_s": "3.7e+13", "log10_rate_constant_per_s": {"rev-vdW-DF2": [12.0, 12.4, 12.5], "r²SCAN+rVV10": [11.8, 12.2, 12.3], "optB88-vdW": [12.1, 12.4, 12.6], "RPBE": [11.5, 11.7, 11.9], "range": [0.6, 0.7, 0.7], "range_without_RPBE": [0.3, 0.2, 0.3]}}, "from_the_gas": {"about": "Of an ideal gas that is trapped at every collision, and then either leaves or takes this step, on 15 sites a nm².", "collisions_per_site_and_s_at_10_Pa": [7500.0, 6800.0, 6300.0], "log10_chance_per_collision": {"rev-vdW-DF2": [0.0, 0.0, 0.0], "r²SCAN+rVV10": [0.0, 0.0, 0.0], "optB88-vdW": [0.0, 0.0, 0.0], "RPBE": [0.0, 0.0, 0.0], "range": [0.0, 0.0, 0.0], "range_without_RPBE": [0.0, 0.0, 0.0]}}}, "in_rev-vdW-DF2": {"apart": {"AlH(N(CH3)2)2*": "Al to 2 Al and 2 Ni; N to 1 Al (×2); H to 1 Ni", "Al(N(CH3)2)2*": "Al to 2 Al and 2 Ni; N to 1 Al (×2)", "H*": "H to 1 Al and 2 Ni"}, "along_the_path": {"before": {"eV_against_the_top_on_the_structures_mesh": -0.2, "parting_Al1–H20_Å": 1.82, "bonded": "Al to 2 Al and 2 Ni; N to 1 Al (×2); H to 1 Ni"}, "top": {"eV_against_the_top_on_the_structures_mesh": 0.0, "parting_Al1–H20_Å": 2.52, "bonded": "Al to 2 Al and 2 Ni; N to 1 Al (×2); H to 1 Ni"}, "after": {"eV_against_the_top_on_the_structures_mesh": -0.09, "parting_Al1–H20_Å": 3.07, "bonded": "Al to 2 Al and 2 Ni; N to 1 Al (×2); H to 2 Ni"}}, "at_the_top": {"bonds_to_the_slab_Å": {"Al1–Ni(s)": [2.36, 2.39], "Al1–Al(s)": [2.65, 2.65], "N6–Al(s)": [2.25], "N15–Al(s)": [2.24], "H20–Ni(s)": [1.55]}, "own_bonds_Å": {"Al1–N6": 1.9, "C2–N6": 1.48, "N6–C7": 1.47, "Al1–N15": 1.9, "C11–N15": 1.47, "N15–C16": 1.48}, "bader_charge_e": 0.01, "bader_charges_e": {"Al1": 2.04, "C2": 0.3, "N6": -1.47, "C7": 0.3, "C11": 0.3, "N15": -1.47, "C16": 0.3}, "work_function_eV": {"clean": 4.89, "with_it": 3.46}, "d_band_centre_of_the_bonded_atoms_when_clean_eV": -1.53, "largest_move_of_a_slab_atom_Å": 0.27, "wavenumbers_cm-1": "545i 36i 83 90 102 106 118 140 160 190 193 234 242 247 258 261 289 330 380 393 405 518 598 904 904 1021 1022 1075 1075 1099 1100 1129 1130 1210 1213 1380 1380 1405 1408 1418 1418 1431 1433 1433 1436 1447 1449 1619 2884 2884 2886 2889 2938 2940 2943 2943 2979 2980 2989 2989", "structure_Å": "Al1 0.00 0.00 1.74; C2 2.54 -0.39 3.12; H3 2.33 -0.27 4.20; H4 3.47 -0.98 3.00; H5 2.72 0.61 2.69; N6 1.42 -1.05 2.44; C7 1.15 -2.34 3.10; H8 0.27 -2.83 2.66; H9 2.01 -3.02 3.00; H10 0.95 -2.19 4.18; C11 -2.59 0.29 3.10; H12 -2.76 -0.70 2.66; H13 -3.52 0.88 2.99; H14 -2.38 0.16 4.18; N15 -1.47 0.98 2.44; C16 -1.22 2.26 3.12; H17 -1.03 2.10 4.20; H18 -2.08 2.94 3.01; H19 -0.34 2.76 2.69; H20 -1.37 -2.01 1.08; Al(s) -1.78 1.26 0.23; Al(s) 1.78 -1.26 0.23; Ni(s) 0.79 1.12 -0.18; Ni(s) -0.85 -1.20 -0.13"}}, "notes": ["No barrier was sought between the gas and its adsorbed state."], "run_times": ["a search for a fragment's poses with the learned potential PET-MAD (84 atoms): 627 s on 16 vCPUs (AMD EPYC).", "a search for a step's saddles with the learned potential PET-MAD (84 atoms): 1,037 s on 16 vCPUs (AMD EPYC).", "rev-vdW-DF2 search for a saddle and its ends in our DFT code, with the learned potential PET-MAD choosing the steps, 2 runs (84 atoms): 232 to 384 s each on 16 vCPUs (AMD EPYC).", "rev-vdW-DF2 relaxation of a slab in our DFT code (64 atoms): 23 s on 16 vCPUs (AMD EPYC).", "rev-vdW-DF2 single point on a slab in our DFT code, with a search for lower electronic states, 3 runs (64 to 84 atoms): 12 to 227 s each on 16 vCPUs (AMD EPYC).", "r²SCAN+rVV10 single point on a slab in our DFT code, with a search for lower electronic states, 2 runs (64 to 84 atoms): 68 to 172 s each on 16 vCPUs (AMD EPYC).", "optB88-vdW single point on a slab in our DFT code, with a search for lower electronic states, 2 runs (64 to 84 atoms): 25 to 46 s each on 16 vCPUs (AMD EPYC).", "RPBE single point on a slab in our DFT code, with a search for lower electronic states, 2 runs (64 to 84 atoms): 17 to 38 s each on 16 vCPUs (AMD EPYC).", "searches for saddles and their ends with a learned potential, and not DFT (84 atoms): 22 s on one shared H100.", "rev-vdW-DF2 force constants of an adsorbate by finite differences in our DFT code, 4 runs (84 atoms): 425 to 495 s each on 16 vCPUs (AMD EPYC)."]}